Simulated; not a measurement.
{"formula": "ZrTi2Al4", "space_group": "I4/mmm", "property": "magnetic ground state among collinear orders", "method": {"name": "r²SCAN", "program": "dft", "known_error": "On metals with no moment on V to Ni or in an f shell in our tests, it told rightly whether a magnet has a net moment or is an antiferromagnet in 4 of 7, gave moments to 7 of 18 that have no magnetic order, and made weak magnets' moments several times too large. Its competing phases and elements may have used any of our builds. Put on one zero, their energies agreed within 0.13 meV per atom in nine of ten, but about one magnetic run in fifty ended in another state."}, "notes": ["The moments are spins alone, and a site's is that within a sphere whose radius is about 0.4 of its atom's shortest bond."], "caution": "Some of these results are doubtful; see the notes after them.", "values": {"magnetic_order": "antiferromagnetic", "kind_of_order_is_decided_in_this_method": false, "net_moment_μB_per_formula_unit": 0.0, "site_moments_μB": {"Ti": [0.36, -0.36]}, "list_of_orders": [{"order": "parallel spins (0.5 μB on Ti)", "energy_meV_per_magnetic_atom": 0}, {"order": "the ground state's order (spins opposed in half of the Ti–Ti pairs at 2.69 Å and half at 4.73 Å)", "energy_meV_per_magnetic_atom": 1.0}, {"order": "spins opposed in none of the Ti–Ti pairs at 2.69 Å and all at 4.73 Å (0.5 μB on Ti)", "energy_meV_per_magnetic_atom": 1.4}, {"order": "spins opposed in half of the Ti–Ti pairs at 2.69 Å and none at 4.73 Å", "energy_meV_per_magnetic_atom": 5.2}]}, "structure": {"cell": {"a": 6.691, "c": 5.37}, "sites": [["Zr", "2a", 0, 0, 0], ["Ti", "4d", 0, 0.5, 0.25], ["Al", "8h", 0.3049, 0.3049, 0]], "relaxed_in": "r²SCAN", "starting_structure": "a calculated one from the Alexandria database"}, "ground_state": {"method": "r²SCAN", "program": "dft", "energy_above_hull_meV_per_atom": 31}, "notes_on_the_results": {"notes": ["By their coarse meshes of k-points, the list's energies can be several meV off.", "The magnetic order is undecided, since the lowest states are too close to rank with confidence. One of them has a net moment of 1.1 μB per formula unit, and the values are for another. Spins are opposed in half of the Ti–Ti pairs at 2.68 Å. The spins form (101) layers 2.1 Å apart, two up and two down. DFT often gives a metal weak moments that the real one lacks, so this one's may not be real.", "This is the lowest state found from 11 collinear starts. The list's distances and energies, per Ti, are from rougher runs with fewer k-points, on the structure relaxed from parallel spins. With the two compared states relaxed and with the full k-points, this state lies 0.8 meV per Ti below parallel spins. The list leaves out further states, from +6.5 up.", "In its magnetic order, a distortion strains the crystal by up to 0.5% and shifts atoms by up to 0.02 Å, which is averaged out in the structure that is given."]}}